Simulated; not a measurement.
{"formula": "Ra2HgF8", "space_group": "Immm", "property": "band gap", "method": {"name": "HSE06, without phonons or spin–orbit coupling", "program": "dft", "known_error": "In our tests HSE06 left no gap in two magnets that are measured to have one of about 1 eV or more."}, "notes": ["The calculation keeps the crystal's symmetry, so it could miss a gap that needs orbitals or charges to order, or atoms to pair.", "The remaining notes are on the crystal's structure and ground state.", "Nearly all the compounds of Ra from which the hull is built are copies of like elements' compounds, so a missing competing phase is likelier than usual.", "Without a U, r²SCAN can turn an insulating oxide or halide with moments into a metal.", "r²SCAN can give a metal moments that are too large, or that the real one lacks, and can choose the wrong order."], "caution": "The crystal's structure or ground state is in some doubt; see the notes after the results.", "values": {"band_gap_eV": 0.0, "sizes_of_the_largest_moments_within_atomic_spheres_μB": {"F": 0.2, "Hg": 0.15}}, "structure": {"cell": {"a": 4.784, "b": 5.442, "c": 13.838}, "sites": [["Ra", "4i", 0, 0, 0.3324], ["Hg", "2a", 0, 0, 0], ["F", "4h", 0, 0.2639, 0.5], ["F", "4j", 0.5, 0, 0.2282], ["F", "8l", 0, 0.2415, 0.1087]], "relaxed_in": "r²SCAN", "starting_structure": "a guess, made by putting other elements into another crystal's structure, with its cell estimated from like compounds, by learned potentials and a fit to DFT's volumes"}, "ground_state": {"method": "r²SCAN", "program": "dft", "energy_above_hull_meV_per_atom": 15, "band_gap_eV": 0.0, "band_gap_with_spin_orbit_eV": 0.0, "magnetic_order": "ferromagnetic", "kind_of_order_is_decided_in_this_method": false}, "notes_on_the_results": {"notes": ["It isn't counted as a half-metal in HSE06: the majority spin has a gap of 0.93 eV, but the Fermi level lies at or beyond its upper edge.", "The remaining notes are on the crystal's structure and ground state.", "The magnetic order is undecided, since the lowest states are too close to rank with confidence."]}, "run_times": {"this_property": ["HSE06 single point with band energies (11 atoms, 100 k-points, bands at 6 k-points, spin-polarised): 1.8 min on 32 vCPUs (Intel Xeon)."]}}